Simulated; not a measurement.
{"molecule": "WOCl4(NHMe2)", "what": "The cross section and rate for the ionisation of tetrachloro(dimethylamine)oxotungsten by electrons, with its polarisability, in the gas", "formula": "C2H7Cl4NOW", "ligands": {"NHMe2": "dimethylamine"}, "about": "Each species is calculated as one molecule in vacuum, in its lowest form found. Molecules are chosen to fill series, and some have never been made.", "series": ["The ions of WOCl4L (L neutral), in the gas"], "method": {"structure": "The lowest form found of the neutral, a singlet, from starts that the learned potential OrbMol-v2 proposed. It was relaxed in ωB97X-D3(BJ), in PySCF.", "cross_section": "The binary-encounter-Bethe (BEB) model of Kim and Rudd (Phys. Rev. A 50, 3954), a formula with no fitted constant, on the binding and kinetic energies of Hartree–Fock orbitals from PySCF 2.15.1. Those are in def2-TZVP. The level with the largest share (80%) of the orbital that ωB97X-D3(BJ)'s ion lacks is moved to ωB97M-V's vertical ionisation energy, as is any that lies above that, and the others keep Hartree–Fock's energies, which are often too deep. The rates depend strongly on those levels, so they're rougher than the peak. It's the total over all the ions that a collision gives, but leaves out excitation followed by autoionisation. Orbitals of like energies are listed together. Atoms beyond Ne have that basis uncontracted, and SBKJC core potentials, after Huo and Kim (Chem. Phys. Lett. 319, 576). Ionisation from those cores is left out.", "on_G₀W₀'s_levels": "The same sum, on ωB97X-D3(BJ)'s orbitals in that basis, with their binding energies from PySCF's G₀W₀ (density-fitted, by analytic continuation), and with no level moved. Each estimates a band of the photoelectron spectrum, without spin–orbit coupling, though beyond about 20 eV a real band often breaks up into satellites. Levels that DFT puts deeper than 40 eV only keep DFT's energies, and are marked so. A level's make-up is Löwdin's, in the free atoms' orbitals.", "dipole_and_polarisability": "ωB97M-V without its VV10 term, in PySCF, with all electrons in x2c-TZVPPall and diffuse functions. The polarisability is the electronic part alone, from the dipole in small static fields."}, "checks_against_measurements": ["On 1 measured peak cross section of a transition metal's compound, BEB on Hartree–Fock's levels is off by 0.30 Å² (2.0%), but that is too few to judge. BEB on G₀W₀'s levels is off by 9.7%.", "The rates, and the cross sections away from the peak, aren't checked.", "On 23 measured first photoelectron bands of transition metals' compounds (mostly closed shells), G₀W₀ is off by a mean of 0.25 eV (2.6%) and at most 0.7 eV, which passes the limit of 5% that was set beforehand. Their deeper levels aren't checked.", "On 16 measured polarisabilities (of hydrides, halides, three metallocenes and OsO4), ωB97M-V is off by a mean of 0.31 Å³ (3.6%), which passes the limit of 6% that was set beforehand, as do its trends. It had no case like this one, so this counts as unchecked."], "vertical_ionisation_energy_eV": {"ωB97M-V": 10.79, "PBE0-D3(BJ)": 10.3, "r²SCAN-D4": 9.9, "B2GP-PLYP-D3(BJ)": 10.6}, "Hartree–Fock_orbitals_[binding_eV,kinetic_eV,electrons]": [[11.7, 26.2, 2, "moved to the ionisation energy"], [12.4, 25.6, 2], [12.5, 32.0, 6], [12.7, 25.1, 2], [12.7, 32.0, 2], [13.5, 28.4, 2], [14.2, 25.7, 4], [15.0, 26.3, 2], [15.0, 33.3, 2], [15.7, 28.6, 4], [16.2, 28.6, 4], [16.5, 45.3, 4], [17.2, 52.5, 2], [17.5, 34.4, 2], [18.7, 33.3, 2], [19.6, 31.9, 2], [24.7, 37.5, 2], [26.8, 37.1, 2], [29.5, 15.9, 6], [30.3, 14.7, 2], [34.5, 49.3, 2], [35.4, 80.1, 2], [59.0, 50.3, 6], [99.6, 37.0, 2], [307.0, 435.9, 4], [425.3, 601.9, 2], [561.7, 794.7, 2]], "BEB_cross_section_Å²": {"12 eV": 0.15, "15 eV": 1.92, "20 eV": 7.17, "30 eV": 15.2, "50 eV": 22.2, "70 eV": 23.9, "100 eV": 23.5, "200 eV": 18.9, "500 eV": 11.1, "1000 eV": 6.77}, "its_peak": {"eV": 78, "Å²": 24.0}, "BEB_rate_coefficient_for_Maxwellian_electrons_m³_per_s": {"kT = 2 eV": {"value": 2.7e-16, "with_the_methods'_highest_and_lowest_ionisation_energies": [2.7e-16, 3.3e-16]}, "kT = 3 eV": {"value": 3e-15, "with_the_methods'_highest_and_lowest_ionisation_energies": [3e-15, 3.3e-15]}, "kT = 5 eV": {"value": 2.4e-14, "with_the_methods'_highest_and_lowest_ionisation_energies": [2.4e-14, 2.6e-14]}, "kT = 10 eV": {"value": 1.5e-13, "with_the_methods'_highest_and_lowest_ionisation_energies": [1.5e-13, 1.5e-13]}}, "on_G₀W₀'s_levels": {"G₀W₀_levels_[binding_eV,kinetic_eV,electrons,make-up]": [[10.7, 26.5, 2, "100% Cl 3p"], [11.1, 43.6, 2, "46% N 2p"], [11.4, 26.2, 4, "96% Cl 3p"], [11.5, 31.0, 4, "85% Cl 3p"], [11.6, 28.9, 2, "90% Cl 3p"], [12.3, 27.9, 2, "76% Cl 3p"], [12.9, 26.3, 4, "88% Cl 3p"], [14.0, 32.2, 4, "39% C 2p, 28% H 1s"], [14.1, 28.8, 2, "50% Cl 3p"], [14.4, 37.8, 2, "36% Cl 3p, 26% O 2p"], [14.5, 29.5, 2, "60% Cl 3p, 30% W 5d"], [14.6, 45.7, 4, "46% O 2p, 32% W 5d"], [14.8, 30.0, 2, "54% C 2p, 33% H 1s"], [14.9, 41.0, 2, "40% Cl 3p, 23% O 2p"], [16.1, 35.4, 2, "40% C 2p, 27% N 2p"], [16.9, 30.7, 2, "38% C 2p, 25% N 2p"], [17.9, 32.5, 2, "35% N 2p, 33% C 2p"], [22.1, 38.4, 2, "35% H 1s, 28% C 2s"], [23.8, 38.2, 2, "47% C 2s, 30% H 1s"], [24.7, 16.0, 6, "93% Cl 3s"], [25.3, 15.0, 2, "79% Cl 3s"], [29.3, 59.6, 2, "34% N 2s, 25% O 2s"], [29.4, 71.7, 2, "54% O 2s"], [52.8, 50.2, 6, "97% W 5p", "DFT's"], [88.6, 37.4, 2, "97% W 5s", "DFT's"], [280.9, 435.5, 4, "99% C 1s", "DFT's"], [393.9, 601.4, 2, "100% N 1s", "DFT's"], [524.9, 793.9, 2, "100% O 1s", "DFT's"]], "BEB_cross_section_Å²": {"12 eV": 0.491, "15 eV": 3.51, "20 eV": 10.2, "30 eV": 19.3, "50 eV": 26.7, "70 eV": 28.2, "100 eV": 27.4, "200 eV": 21.6, "500 eV": 12.6, "1000 eV": 7.64}, "its_peak": {"eV": 73, "Å²": 28.3}, "BEB_rate_coefficient_for_Maxwellian_electrons_m³_per_s": {"kT = 2 eV": 4.9e-16, "kT = 3 eV": 4.8e-15, "kT = 5 eV": 3.5e-14, "kT = 10 eV": 1.9e-13}, "agreement": "Its first level, at 10.74 eV, is 1% below ωB97M-V's vertical ionisation energy without its spin–orbit shift. Its peak is 18% above that on Hartree–Fock's levels, and its rate at kT = 3 eV is 59% above theirs."}, "in_ωB97M-V": {"dipole_moment_D": 4.64, "mean_polarisability_Å³": 20.8}, "atoms_in_ωB97X-D3(BJ)_Å": "W 0.000 0.000 0.000; O -0.684 -0.837 1.273; Cl 0.036 2.092 0.991; Cl -1.966 0.602 -1.064; Cl 0.224 -1.741 -1.481; Cl 2.213 -0.263 0.558; C 0.689 0.880 -3.215; N 0.849 1.402 -1.844; C 2.190 1.996 -1.677; H 0.881 1.671 -3.959; H -0.328 0.492 -3.349; H 1.400 0.060 -3.373; H 0.173 2.154 -1.730; H 2.281 2.432 -0.674; H 2.947 1.209 -1.787; H 2.369 2.776 -2.435", "run_times": ["ωB97X-D3(BJ) relaxations of a neutral species, with its vibrations, and its single points in four functionals and with spin–orbit coupling, and its ions at that structure, its Hartree–Fock orbitals and its dipole in small fields, in PySCF (16 atoms): 1,708 s on 16 vCPUs (AMD EPYC).", "ωB97X-D3(BJ) single points of a neutral and its cation, with the neutral's Hartree–Fock orbitals and G0W0 levels, in PySCF (16 atoms): 366 s on 16 vCPUs (AMD EPYC)."]}